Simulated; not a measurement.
{"formula": "Rb2KCd2Cl7", "space_group": "I4/mmm", "property": "electric field gradients and quadrupole couplings", "method": {"name": "r²SCAN+rVV10", "program": "dft", "known_error": "In our tests on 74 crystals, 83 quadrupole couplings of various elements lay typically 10% from the measured ones, and within 25% four times in five, though small ones can be far off."}, "notes": ["The gradients are for atoms at rest. Vzz is the tensor's principal value of largest size. A coupling is the size of eQVzz/h, for the isotope's tabulated quadrupole moment Q (Stone, IAEA, INDC(NDS)-0833, 2021). A site's number counts its element's sites in the structure's order.", "The remaining notes are on the crystal's structure and ground state.", "The gap of a halide in r²SCAN+rVV10 is typically 25 to 35% too narrow, by our tests."], "structure": {"cell": {"a": 5.167, "c": 26.185}, "sites": [["Rb", "4e", 0, 0, 0.1794], ["K", "2a", 0, 0, 0], ["Cd", "4e", 0, 0, 0.3999], ["Cl", "2b", 0, 0, 0.5], ["Cl", "4e", 0, 0, 0.3023], ["Cl", "8g", 0, 0.5, 0.0936]], "relaxed_in": "r²SCAN+rVV10", "starting_structure": "a calculated one from the Alexandria database"}, "values": {"sites": {"Rb": {"Vzz_1e21_V_per_m2": -1.84, "asymmetry": 0.0, "isotope": "87Rb", "quadrupole_coupling_size_MHz": 5.95, "highest_NQR_line_MHz": 2.98}, "K": {"Vzz_1e21_V_per_m2": 0.25, "asymmetry": 0.0, "isotope": "39K", "quadrupole_coupling_size_MHz": 0.359, "highest_NQR_line_MHz": 0.18}, "Cd": {"Vzz_1e21_V_per_m2": -2.52, "asymmetry": 0.0}, "Cl1": {"Vzz_1e21_V_per_m2": 11.4, "asymmetry": 0.0, "Vzz_axis": "along c (towards a neighbouring Cd)", "isotope": "35Cl", "quadrupole_coupling_size_MHz": 22.6, "highest_NQR_line_MHz": 11.3}, "Cl2": {"Vzz_1e21_V_per_m2": 7.4, "asymmetry": 0.0, "Vzz_axis": "along c (towards a neighbouring Cd)", "isotope": "35Cl", "quadrupole_coupling_size_MHz": 14.6, "highest_NQR_line_MHz": 7.31}, "Cl3": {"Vzz_1e21_V_per_m2": 10.7, "asymmetry": 0.09, "Vzz_axis": "at right angles to c (towards a neighbouring Cd)", "isotope": "35Cl", "quadrupole_coupling_size_MHz": 21.2, "highest_NQR_line_MHz": 10.6}}}, "ground_state": {"method": "r²SCAN+rVV10", "program": "dft", "energy_above_hull_meV_per_atom": 34, "magnetic_order": "none"}, "notes_on_the_results": {"notes": ["By Löwdin's projections, Cl1's p orbital along the axis of Vzz holds 1.81 electrons, and the two across it 1.96 each on average; Cl2's p orbital along the axis of Vzz holds 1.84 electrons, and the two across it 1.95 each on average; Cl3's p orbital along the axis of Vzz holds 1.82 electrons, and the two across it 1.96 each on average. These counts move charge from anions to cations, so they compare only between sites with like neighbours, and to about 0.03 electron. In our tests an imbalance of under 0.2 electron followed the gradient poorly."]}, "run_times": {"this_property": ["r²SCAN+rVV10 single point with electric field gradients (12 atoms, 100 k-points): 26 s on 4 vCPUs (Intel Xeon).", "r²SCAN+rVV10 single point (12 atoms, 100 k-points): 25 s on 4 vCPUs (Intel Xeon).", "Together these used 3.4 vCPU-minutes."]}}